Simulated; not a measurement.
{"formula": "Bi2ZnPdO6", "space_group": "R3", "property": "band gap", "method": {"name": "HSE06, without phonons or spin–orbit coupling, but for the values that name the coupling", "program": "dft", "known_error": "We have no test on such crystals, and in our tests on nine compounds of Pd, Pt or Ir without moments, none an oxide, fluoride or chloride, HSE06 missed the measured gap by 0.3 eV on average, either way."}, "notes": ["The change that spin–orbit coupling makes to the gap is from HSE06 made self-consistent with it.", "Coordinates of k are in the reciprocal axes of the conventional cell."], "values": {"band_gap_eV": 1.78, "gap_type": "indirect", "valence_top_at": "zone-boundary point k = (0, 0, 1.5)", "conduction_bottom_at": "zone-boundary point k = (0, 0.5, 1)", "least_direct_gap_eV": 1.9, "least_direct_gap_at": "zone-boundary point k = (0, 0.5, 1)", "band_gap_with_spin_orbit_eV": 1.75, "least_direct_gap_with_spin_orbit_eV": 1.85}, "structure": {"cell": {"a": 5.636, "c": 13.799}, "sites": [["Bi", "3a", 0, 0, 0], ["Bi", "3a", 0, 0, 0.4944], ["Zn", "3a", 0, 0, 0.226], ["Pd", "3a", 0, 0, 0.7133], ["O", "9b", 0.0989, 0.3493, 0.7865], ["O", "9b", 0.103, 0.7406, 0.2877]], "relaxed_in": "r²SCAN", "starting_structure": "a calculated one from the Alexandria database"}, "ground_state": {"method": "r²SCAN", "program": "dft", "energy_above_hull_meV_per_atom": 40, "band_gap_eV": 0.92, "band_gap_with_spin_orbit_eV": 0.9, "magnetic_order": "none"}, "run_times": {"this_property": ["HSE06 single point with band energies, 2 runs (10 atoms): 12 s (3×3×3 k-mesh, bands at 2 k-points) and 48 s (5×5×5 k-mesh, bands at 3 k-points) on 16 vCPUs (AMD EPYC).", "HSE06+SOC single point with band energies (10 atoms, 3×3×3 k-mesh, bands at 2 k-points): 63 s on 16 vCPUs (AMD EPYC).", "Together these used 33 vCPU-minutes."]}}